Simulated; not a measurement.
{"material": "amorphous In₀.₇Si₀.₃O₁N₀.₄₃ on Ge", "family": "amorphous insulators on silicon, germanium and other cubic channels", "design": {"channel": "Ge", "host": "In", "guest": "Si", "share": 0.3, "nitrogen": 0.3}, "what": "one periodic stack of amorphous In₀.₇Si₀.₃O₁N₀.₄₃ and Ge(001), with two interfaces", "formula": "In42Ge88N30O70Si18", "method": "A stack is periodic, with two abrupt interfaces on Ge(001), and has no native oxide, interlayer, hydrogen or fixed charge. The insulator has just enough extra anions to take the electrons of the faces' cut bonds. The insulator was melted and quenched between the faces by the learned potential PET-MAD, with every mass set to 25 u, under restraints that keep the channel whole, its back bonds free of anions, the anions apart and the film unpolarised. Then r²SCAN relaxed it for up to about eight steps at one k-point, with the channel's inner planes held, and lined up the two sides by the potentials at their atoms. The insulator's edges are medians over 5 cells of the glass alone, which PET-MAD quenched and r²SCAN relaxed. They are from PBE0 with 1/ε∞ of exact exchange, in one snapshot of PET-MAD's zero-point and 300 K vibrations. The channel's edges are HSE06's at r²SCAN's lattice, with the valence edge raised as spin–orbit coupling raises r²SCAN's. The code is our DFT code, but for the channel's lattice and spin–orbit shift and the glass's ε∞, which are VASP's.", "check_against_measurements": {"summary": "This method failed its check, against internal photoemission from one group on 12 channels and photoemission from seven groups on silicon. Between channels, a change in the insulator's conduction edge over the channel's valence edge was 0.68 eV off (root mean square), where 0.5 was allowed and predicting no change gives 0.70. A change of insulator was 0.69 eV off for electrons, against 0.64, and 0.87 for holes, against 0.92. Without silica, both were about twice as far off as predicting no change. Against internal photoemission, the conduction edges of insulators other than silica lay 0.5 eV too low on silicon, on average, and 0.5 eV too high on germanium. Barriers for holes were 0.7 eV too high on average, and Al₂O₃'s and HfO₂'s on silicon 0.9 to 2.3 eV too high. Nine of the alloy channels weren't compared, SiGe among them. The channel's gap, which the barrier for electrons subtracts, is unchecked, as are the density, the permittivity and the bonds.", "properties": {}}, "caveats": ["The potential feels no long-range field, and it sets where the ions near the interface end up, and so the interface's dipole. Melting eight pairs again in r²SCAN moved their mean barriers by up to 0.7 eV, and the standard errors leave that out.", "A stack has a gap if r²SCAN gives it over 0.3 eV at its one k-point. The others are averaged in, and the mean is unsound if they are the majority.", "By our own rule, a cell is partly crystallised if its cations' strongest Bragg peak is over half a perfect crystal's. Glassy ones have 0.15 to 0.4 of it, and some lie between.", "The hybrid's gaps of these glasses can miss those of real films by about 2 eV either way. Silica's is 9.9 eV against a measured 8.9 (Afanas'ev and Stesmans, 2000)."], "this_stack": {"electron_barrier_ev": -0.289, "hole_barrier_ev": 2.321, "r2scan_gap_at_one_k_point_ev": 0.395}, "mean_of_all_stacks": {"electron_barrier_ev": null, "hole_barrier_ev": null, "percent_with_a_gap": 40.0}, "partly_crystallised": false, "strongest_bragg_peak_of_the_cations": 0.223, "mean_atom_of_the_channel_faces": {"bonds_to_insulator_anions": 1.938, "bonds_to_insulator_cations": 0.062, "bonds_along_the_face": 0.0, "share_with_under_four_bonds": 0.0}, "largest_force_left_ev_angstrom": 0.13, "quench_ps": 14.1, "structure_from_learned_potential": {"lattice_angstrom": [[11.361, 0.0, 0.0], [0.0, 11.361, 0.0], [0.0, 0.0, 34.135]], "sites_fractional": [["Ge", 0.9771, 0.9645, 0.4188], ["Ge", 0.269, 0.2817, 0.4202], ["Ge", 0.0189, 0.5145, 0.4235], ["Ge", 0.3004, 0.8018, 0.4123], ["Ge", 0.4998, 0.0119, 0.4111], ["Ge", 0.7018, 0.2063, 0.4177], ["Ge", 0.49, 0.4753, 0.4119], ["Ge", 0.748, 0.7755, 0.4181], ["Ge", 0.1279, 0.3819, 0.3774], ["Ge", 0.3682, 0.1406, 0.3742], ["Ge", 0.1268, 0.8769, 0.3739], ["Ge", 0.3907, 0.6347, 0.3743], ["Ge", 0.6256, 0.3611, 0.3727], ["Ge", 0.8721, 0.1209, 0.3795], ["Ge", 0.6276, 0.8856, 0.3713], ["Ge", 0.8762, 0.63, 0.3809], ["Ge", 0.9992, 0.2516, 0.3366], ["Ge", 0.2492, 0.006, 0.3332], ["Ge", 0.9993, 0.747, 0.3342], ["Ge", 0.2533, 0.5072, 0.3347], ["Ge", 0.4982, 0.2488, 0.3307], ["Ge", 0.7566, 0.006, 0.3323], ["Ge", 0.5074, 0.7555, 0.3314], ["Ge", 0.7542, 0.5011, 0.3361], ["Ge", 0.125, 0.125, 0.2912], ["Ge", 0.375, 0.375, 0.2912], ["Ge", 0.125, 0.625, 0.2912], ["Ge", 0.375, 0.875, 0.2912], ["Ge", 0.625, 0.125, 0.2912], ["Ge", 0.875, 0.375, 0.2912], ["Ge", 0.625, 0.625, 0.2912], ["Ge", 0.875, 0.875, 0.2912], ["Ge", 0.0, 0.0, 0.2496], ["Ge", 0.25, 0.25, 0.2496], ["Ge", 0.0, 0.5, 0.2496], ["Ge", 0.25, 0.75, 0.2496], ["Ge", 0.5, 0.0, 0.2496], ["Ge", 0.75, 0.25, 0.2496], ["Ge", 0.5, 0.5, 0.2496], ["Ge", 0.75, 0.75, 0.2496], ["Ge", 0.125, 0.375, 0.208], ["Ge", 0.375, 0.125, 0.208], ["Ge", 0.125, 0.875, 0.208], ["Ge", 0.375, 0.625, 0.208], ["Ge", 0.625, 0.375, 0.208], ["Ge", 0.875, 0.125, 0.208], ["Ge", 0.625, 0.875, 0.208], ["Ge", 0.875, 0.625, 0.208], ["Ge", 0.0, 0.25, 0.1664], ["Ge", 0.25, 0.0, 0.1664], ["Ge", 0.0, 0.75, 0.1664], ["Ge", 0.25, 0.5, 0.1664], ["Ge", 0.5, 0.25, 0.1664], ["Ge", 0.75, 0.0, 0.1664], ["Ge", 0.5, 0.75, 0.1664], ["Ge", 0.75, 0.5, 0.1664], ["Ge", 0.125, 0.125, 0.1248], ["Ge", 0.375, 0.375, 0.1248], ["Ge", 0.125, 0.625, 0.1248], ["Ge", 0.375, 0.875, 0.1248], ["Ge", 0.625, 0.125, 0.1248], ["Ge", 0.875, 0.375, 0.1248], ["Ge", 0.625, 0.625, 0.1248], ["Ge", 0.875, 0.875, 0.1248], ["Ge", 0.0089, 0.9917, 0.0804], ["Ge", 0.2574, 0.2438, 0.0819], ["Ge", 0.9971, 0.4978, 0.0833], ["Ge", 0.2487, 0.752, 0.0828], ["Ge", 0.5055, 0.998, 0.0826], ["Ge", 0.7557, 0.2498, 0.0794], ["Ge", 0.5003, 0.4968, 0.0814], ["Ge", 0.756, 0.7481, 0.0834], ["Ge", 0.1264, 0.3707, 0.0449], ["Ge", 0.3789, 0.1118, 0.0382], ["Ge", 0.1377, 0.8702, 0.0344], ["Ge", 0.3715, 0.6261, 0.0426], ["Ge", 0.6287, 0.3813, 0.0361], ["Ge", 0.8899, 0.1187, 0.039], ["Ge", 0.6462, 0.8839, 0.0425], ["Ge", 0.8658, 0.6158, 0.0407], ["Ge", 0.0272, 0.2357, 0.0004], ["Ge", 0.3006, 0.9624, 0.9895], ["Ge", 0.0085, 0.7242, 0.9999], ["Ge", 0.2228, 0.5152, 0.0032], ["Ge", 0.5329, 0.2171, 0.0009], ["Ge", 0.7647, 0.0073, 0.9917], ["Ge", 0.5102, 0.7573, 0.0092], ["Ge", 0.7038, 0.542, 0.9899], ["In", 0.6325, 0.156, 0.5016], ["N", 0.6365, 0.963, 0.7398], ["N", 0.7844, 0.831, 0.662], ["Si", 0.3831, 0.1055, 0.5508], ["Si", 0.8365, 0.4062, 0.6985], ["In", 0.9067, 0.3022, 0.4883], ["O", 0.7197, 0.4807, 0.6056], ["N", 0.6278, 0.7573, 0.892], ["O", 0.5231, 0.0694, 0.5442], ["O", 0.5656, 0.3247, 0.5198], ["Si", 0.8895, 0.9722, 0.906], ["O", 0.3418, 0.0357, 0.5906], ["O", 0.0113, 0.8666, 0.8292], ["O", 0.4021, 0.459, 0.7328], ["O", 0.3999, 0.909, 0.4359], ["O", 0.1069, 0.5837, 0.4618], ["Si", 0.62, 0.2699, 0.675], ["O", 0.8844, 0.829, 0.8859], ["Si", 0.3862, 0.7918, 0.8071], ["O", 0.8695, 0.375, 0.7447], ["N", 0.858, 0.8671, 0.4451], ["N", 0.2947, 0.0385, 0.5158], ["N", 0.4275, 0.8485, 0.8527], ["In", 0.9194, 0.6611, 0.7299], ["O", 0.4999, 0.2345, 0.9508], ["O", 0.435, 0.1342, 0.8198], ["In", 0.03, 0.3547, 0.7741], ["O", 0.1661, 0.0193, 0.7608], ["O", 0.8504, 0.3483, 0.5452], ["Si", 0.9854, 0.5023, 0.8562], ["N", 0.6062, 0.6697, 0.9757], ["Si", 0.5204, 0.2642, 0.8282], ["O", 0.6449, 0.7491, 0.4566], ["N", 0.3538, 0.4167, 0.4327], ["Si", 0.4403, 0.3712, 0.5414], ["N", 0.5746, 0.719, 0.6987], ["In", 0.1759, 0.9802, 0.5661], ["In", 0.4007, 0.7816, 0.6854], ["O", 0.8904, 0.2965, 0.6721], ["N", 0.0703, 0.9824, 0.462], ["O", 0.5466, 0.4696, 0.9173], ["O", 0.6045, 0.2914, 0.6282], ["O", 0.6295, 0.7128, 0.6191], ["In", 0.49, 0.5137, 0.7997], ["In", 0.3854, 0.0942, 0.8774], ["In", 0.8252, 0.8817, 0.8181], ["N", 0.2584, 0.8984, 0.6973], ["O", 0.5811, 0.5243, 0.4517], ["In", 0.7086, 0.4268, 0.8911], ["In", 0.2245, 0.495, 0.7163], ["O", 0.5301, 0.2352, 0.8762], ["O", 0.646, 0.4987, 0.7636], ["Si", 0.5649, 0.8744, 0.8698], ["O", 0.616, 0.2183, 0.7938], ["Si", 0.2885, 0.9765, 0.7401], ["O", 0.2097, 0.4941, 0.6579], ["N", 0.5354, 0.913, 0.6504], ["O", 0.9838, 0.6482, 0.8442], ["O", 0.0581, 0.5478, 0.7505], ["O", 0.5259, 0.4965, 0.6532], ["In", 0.1864, 0.1312, 0.4749], ["In", 0.5614, 0.5309, 0.7103], ["O", 0.8518, 0.4605, 0.8505], ["O", 0.251, 0.7546, 0.4599], ["In", 0.9431, 0.0044, 0.5097], ["N", 0.2411, 0.7542, 0.8171], ["Si", 0.0103, 0.7749, 0.8665], ["O", 0.1184, 0.7568, 0.8955], ["O", 0.6481, 0.9179, 0.8308], ["O", 0.0187, 0.9923, 0.9202], ["In", 0.3697, 0.2751, 0.7492], ["In", 0.6965, 0.4511, 0.5426], ["O", 0.4415, 0.6732, 0.4876], ["In", 0.6184, 0.7738, 0.758], ["O", 0.6915, 0.379, 0.6954], ["N", 0.7734, 0.9879, 0.9374], ["Si", 0.1604, 0.7823, 0.6955], ["O", 0.5396, 0.9977, 0.8958], ["O", 0.0308, 0.7991, 0.7135], ["O", 0.8577, 0.0471, 0.8637], ["O", 0.363, 0.6728, 0.6351], ["O", 0.8793, 0.2437, 0.8141], ["N", 0.5941, 0.1043, 0.4419], ["N", 0.993, 0.0121, 0.5716], ["N", 0.3814, 0.9103, 0.7744], ["Si", 0.581, 0.6398, 0.4802], ["N", 0.0987, 0.5991, 0.9761], ["In", 0.776, 0.7575, 0.5348], ["In", 0.6456, 0.1339, 0.9184], ["In", 0.1347, 0.1316, 0.9147], ["O", 0.3741, 0.2479, 0.5542], ["O", 0.2454, 0.6795, 0.7161], ["In", 0.5277, 0.0428, 0.6961], ["O", 0.613, 0.4008, 0.8365], ["N", 0.8595, 0.5471, 0.6855], ["O", 0.8482, 0.1152, 0.6244], ["N", 0.1712, 0.8095, 0.5367], ["O", 0.2864, 0.4588, 0.9597], ["N", 0.7827, 0.5366, 0.9409], ["In", 0.7407, 0.3589, 0.7923], ["Si", 0.6355, 0.7976, 0.6589], ["O", 0.4559, 0.8034, 0.5581], ["O", 0.9389, 0.3129, 0.9669], ["N", 0.5041, 0.4594, 0.5769], ["N", 0.8944, 0.7249, 0.585], ["In", 0.5461, 0.9344, 0.5885], ["O", 0.8004, 0.115, 0.5222], ["In", 0.2042, 0.5858, 0.9179], ["N", 0.4017, 0.3496, 0.8081], ["O", 0.1871, 0.3312, 0.7438], ["In", 0.3984, 0.3604, 0.9197], ["O", 0.7738, 0.2463, 0.8882], ["O", 0.6558, 0.1252, 0.9843], ["Si", 0.8854, 0.1975, 0.8601], ["O", 0.3372, 0.7065, 0.9288], ["O", 0.9152, 0.4334, 0.4491], ["In", 0.5399, 0.0244, 0.7881], ["O", 0.5032, 0.2349, 0.6977], ["O", 0.1368, 0.159, 0.976], ["Si", 0.8479, 0.1578, 0.6698], ["In", 0.5036, 0.6457, 0.9184], ["In", 0.8108, 0.6305, 0.6324], ["O", 0.7048, 0.1554, 0.6804], ["N", 0.6614, 0.6189, 0.5219], ["In", 0.2949, 0.5509, 0.4736], ["In", 0.2856, 0.8505, 0.8955], ["In", 0.0724, 0.7064, 0.5758], ["O", 0.911, 0.0691, 0.699], ["N", 0.0918, 0.4472, 0.8242], ["N", 0.4834, 0.6905, 0.7894], ["O", 0.0338, 0.1903, 0.5084], ["O", 0.7195, 0.9068, 0.5673], ["N", 0.277, 0.2384, 0.8936], ["O", 0.0133, 0.2222, 0.8769], ["In", 0.2443, 0.3567, 0.8472], ["O", 0.2204, 0.0043, 0.8654], ["N", 0.8898, 0.8281, 0.4841], ["In", 0.9001, 0.1845, 0.5706], ["O", 0.4274, 0.8672, 0.9833], ["O", 0.1454, 0.7271, 0.6491], ["O", 0.3671, 0.0951, 0.7283], ["In", 0.3489, 0.839, 0.5091], ["O", 0.2804, 0.9907, 0.9389], ["In", 0.1788, 0.934, 0.8119], ["In", 0.1456, 0.6188, 0.7984], ["In", 0.8608, 0.9138, 0.6089], ["Si", 0.5869, 0.432, 0.6177], ["Si", 0.2306, 0.6123, 0.6338], ["In", 0.0785, 0.7815, 0.4824], ["In", 0.7564, 0.7443, 0.9353], ["In", 0.9568, 0.485, 0.9545], ["O", 0.1991, 0.5894, 0.5884], ["O", 0.0416, 0.4981, 0.8997], ["O", 0.3453, 0.4469, 0.5185], ["N", 0.813, 0.788, 0.7634], ["O", 0.7437, 0.268, 0.4632], ["O", 0.3166, 0.4977, 0.8791], ["In", 0.4786, 0.644, 0.5869], ["O", 0.9085, 0.7851, 0.9659], ["In", 0.8167, 0.9247, 0.717]]}, "structure_after_r2scan": {"lattice_angstrom": [[11.361, 0.0, 0.0], [0.0, 11.361, 0.0], [0.0, 0.0, 34.135]], "sites_fractional": [["Ge", 0.9716, 0.963, 0.4191], ["Ge", 0.2646, 0.2799, 0.4192], ["Ge", 0.0146, 0.5113, 0.4217], ["Ge", 0.2971, 0.7993, 0.4112], ["Ge", 0.4982, 0.0095, 0.4109], ["Ge", 0.699, 0.2058, 0.4177], ["Ge", 0.487, 0.4714, 0.413], ["Ge", 0.747, 0.7733, 0.4184], ["Ge", 0.1255, 0.3808, 0.3762], ["Ge", 0.368, 0.1379, 0.3744], ["Ge", 0.1238, 0.8767, 0.3738], ["Ge", 0.3915, 0.6322, 0.3752], ["Ge", 0.623, 0.3599, 0.3733], ["Ge", 0.8687, 0.1194, 0.3801], ["Ge", 0.6261, 0.8823, 0.3719], ["Ge", 0.8743, 0.6279, 0.3809], ["Ge", 0.9974, 0.2501, 0.3358], ["Ge", 0.2479, 0.0059, 0.3329], ["Ge", 0.9977, 0.7456, 0.3338], ["Ge", 0.2529, 0.506, 0.3345], ["Ge", 0.4967, 0.2475, 0.3306], ["Ge", 0.7543, 0.0041, 0.3322], ["Ge", 0.5058, 0.7538, 0.3311], ["Ge", 0.7521, 0.4991, 0.3357], ["Ge", 0.125, 0.125, 0.2912], ["Ge", 0.375, 0.375, 0.2912], ["Ge", 0.125, 0.625, 0.2912], ["Ge", 0.375, 0.875, 0.2912], ["Ge", 0.625, 0.125, 0.2912], ["Ge", 0.875, 0.375, 0.2912], ["Ge", 0.625, 0.625, 0.2912], ["Ge", 0.875, 0.875, 0.2912], ["Ge", 0.0, 0.0, 0.2496], ["Ge", 0.25, 0.25, 0.2496], ["Ge", 0.0, 0.5, 0.2496], ["Ge", 0.25, 0.75, 0.2496], ["Ge", 0.5, 0.0, 0.2496], ["Ge", 0.75, 0.25, 0.2496], ["Ge", 0.5, 0.5, 0.2496], ["Ge", 0.75, 0.75, 0.2496], ["Ge", 0.125, 0.375, 0.208], ["Ge", 0.375, 0.125, 0.208], ["Ge", 0.125, 0.875, 0.208], ["Ge", 0.375, 0.625, 0.208], ["Ge", 0.625, 0.375, 0.208], ["Ge", 0.875, 0.125, 0.208], ["Ge", 0.625, 0.875, 0.208], ["Ge", 0.875, 0.625, 0.208], ["Ge", 0.0, 0.25, 0.1664], ["Ge", 0.25, 0.0, 0.1664], ["Ge", 0.0, 0.75, 0.1664], ["Ge", 0.25, 0.5, 0.1664], ["Ge", 0.5, 0.25, 0.1664], ["Ge", 0.75, 0.0, 0.1664], ["Ge", 0.5, 0.75, 0.1664], ["Ge", 0.75, 0.5, 0.1664], ["Ge", 0.125, 0.125, 0.1248], ["Ge", 0.375, 0.375, 0.1248], ["Ge", 0.125, 0.625, 0.1248], ["Ge", 0.375, 0.875, 0.1248], ["Ge", 0.625, 0.125, 0.1248], ["Ge", 0.875, 0.375, 0.1248], ["Ge", 0.625, 0.625, 0.1248], ["Ge", 0.875, 0.875, 0.1248], ["Ge", 0.0068, 0.9932, 0.0809], ["Ge", 0.2545, 0.2454, 0.0827], ["Ge", 0.9947, 0.4988, 0.084], ["Ge", 0.2464, 0.7526, 0.0832], ["Ge", 0.5025, 0.0006, 0.0833], ["Ge", 0.7537, 0.2506, 0.0801], ["Ge", 0.4979, 0.498, 0.082], ["Ge", 0.7537, 0.7491, 0.0841], ["Ge", 0.1219, 0.3705, 0.0457], ["Ge", 0.3735, 0.114, 0.0389], ["Ge", 0.1313, 0.8687, 0.0348], ["Ge", 0.3659, 0.6242, 0.0431], ["Ge", 0.6253, 0.382, 0.0368], ["Ge", 0.8841, 0.1186, 0.0399], ["Ge", 0.6385, 0.8815, 0.0438], ["Ge", 0.8616, 0.6155, 0.0414], ["Ge", 0.0179, 0.2393, 0.0018], ["Ge", 0.2942, 0.962, 0.9925], ["Ge", 0.0018, 0.7219, 0.0009], ["Ge", 0.2162, 0.5141, 0.004], ["Ge", 0.5252, 0.2203, 0.0027], ["Ge", 0.7528, 0.0069, 0.9948], ["Ge", 0.5028, 0.756, 0.0109], ["Ge", 0.6997, 0.5427, 0.9909], ["In", 0.6246, 0.1596, 0.5009], ["N", 0.6254, 0.9753, 0.739], ["N", 0.7786, 0.8373, 0.6616], ["Si", 0.3724, 0.1077, 0.55], ["Si", 0.8233, 0.4011, 0.6991], ["In", 0.8998, 0.3036, 0.4874], ["O", 0.7046, 0.48, 0.6053], ["N", 0.6162, 0.7606, 0.8942], ["O", 0.5141, 0.0771, 0.5438], ["O", 0.5538, 0.3261, 0.5213], ["Si", 0.8781, 0.9678, 0.91], ["O", 0.3322, 0.0356, 0.5895], ["O", 0.9948, 0.862, 0.8311], ["O", 0.4369, 0.4553, 0.7356], ["O", 0.3972, 0.9056, 0.4363], ["O", 0.1016, 0.583, 0.4601], ["Si", 0.6045, 0.2686, 0.6761], ["O", 0.8733, 0.8264, 0.8892], ["Si", 0.3781, 0.7914, 0.8102], ["O", 0.8686, 0.3603, 0.743], ["N", 0.847, 0.8734, 0.4467], ["N", 0.2866, 0.0385, 0.5147], ["N", 0.4127, 0.849, 0.8561], ["In", 0.8856, 0.6689, 0.732], ["O", 0.4928, 0.236, 0.9523], ["O", 0.4203, 0.1402, 0.8183], ["In", 0.0358, 0.3805, 0.7677], ["O", 0.1655, 0.0016, 0.7624], ["O", 0.8429, 0.3506, 0.5443], ["Si", 0.9798, 0.4986, 0.8551], ["N", 0.5996, 0.6685, 0.9772], ["Si", 0.5112, 0.2711, 0.829], ["O", 0.6467, 0.7403, 0.4579], ["N", 0.3506, 0.4124, 0.4336], ["Si", 0.4272, 0.3734, 0.5423], ["N", 0.5659, 0.729, 0.6968], ["In", 0.1679, 0.9746, 0.5629], ["In", 0.3954, 0.7893, 0.6711], ["O", 0.8734, 0.3002, 0.6687], ["N", 0.0625, 0.9822, 0.4632], ["O", 0.5387, 0.469, 0.9184], ["O", 0.5837, 0.2972, 0.6303], ["O", 0.6243, 0.7163, 0.6175], ["In", 0.4939, 0.5145, 0.798], ["In", 0.3732, 0.0964, 0.8764], ["In", 0.8099, 0.8847, 0.8204], ["N", 0.2593, 0.8631, 0.7041], ["O", 0.5765, 0.517, 0.4541], ["In", 0.7013, 0.4262, 0.8928], ["In", 0.2758, 0.4845, 0.7113], ["O", 0.5189, 0.2335, 0.8759], ["O", 0.6628, 0.5089, 0.7667], ["Si", 0.5512, 0.8765, 0.8721], ["O", 0.6, 0.2263, 0.7921], ["Si", 0.2896, 0.9595, 0.7431], ["O", 0.2537, 0.4819, 0.6539], ["N", 0.5281, 0.9162, 0.6476], ["O", 0.9682, 0.6445, 0.8477], ["O", 0.9958, 0.5613, 0.7621], ["O", 0.5231, 0.5057, 0.6563], ["In", 0.1761, 0.1325, 0.4743], ["In", 0.5907, 0.5425, 0.7107], ["O", 0.8469, 0.4503, 0.8503], ["O", 0.2442, 0.7556, 0.4586], ["In", 0.9305, 0.0012, 0.5089], ["N", 0.2315, 0.7564, 0.8169], ["Si", 0.996, 0.7704, 0.8687], ["O", 0.1079, 0.7561, 0.8966], ["O", 0.6334, 0.9233, 0.833], ["O", 0.0071, 0.9925, 0.9235], ["In", 0.374, 0.2638, 0.7535], ["In", 0.6862, 0.4465, 0.5431], ["O", 0.4339, 0.6725, 0.4857], ["In", 0.5915, 0.7908, 0.757], ["O", 0.6795, 0.3676, 0.6999], ["N", 0.7609, 0.9821, 0.9411], ["Si", 0.1547, 0.7523, 0.7032], ["O", 0.5253, 0.0001, 0.8978], ["O", 0.0229, 0.7848, 0.7159], ["O", 0.8411, 0.0405, 0.868], ["O", 0.3541, 0.6804, 0.6226], ["O", 0.8478, 0.2245, 0.8179], ["N", 0.5917, 0.1028, 0.4419], ["N", 0.9861, 0.0079, 0.5705], ["N", 0.3905, 0.9069, 0.7766], ["Si", 0.5726, 0.6363, 0.4802], ["N", 0.0918, 0.597, 0.977], ["In", 0.7667, 0.7567, 0.5334], ["In", 0.6335, 0.1316, 0.9214], ["In", 0.1224, 0.1335, 0.9158], ["O", 0.3592, 0.2497, 0.5533], ["O", 0.2078, 0.6428, 0.7309], ["In", 0.514, 0.0412, 0.6953], ["O", 0.6061, 0.4002, 0.8376], ["N", 0.8241, 0.5477, 0.6876], ["O", 0.8373, 0.1188, 0.621], ["N", 0.1676, 0.8026, 0.5351], ["O", 0.2805, 0.4577, 0.9609], ["N", 0.7759, 0.5381, 0.9415], ["In", 0.7425, 0.3591, 0.795], ["Si", 0.6321, 0.8019, 0.6571], ["O", 0.4556, 0.8133, 0.5524], ["O", 0.9239, 0.3182, 0.9705], ["N", 0.4873, 0.4602, 0.5787], ["N", 0.8848, 0.7218, 0.5841], ["In", 0.5409, 0.9402, 0.5856], ["O", 0.7921, 0.1153, 0.522], ["In", 0.1952, 0.5846, 0.9188], ["N", 0.3934, 0.3566, 0.8094], ["O", 0.1993, 0.3437, 0.7417], ["In", 0.3897, 0.3597, 0.9206], ["O", 0.7609, 0.2434, 0.8934], ["O", 0.6463, 0.1257, 0.9871], ["Si", 0.867, 0.1906, 0.8635], ["O", 0.3273, 0.7054, 0.9315], ["O", 0.9107, 0.4326, 0.4482], ["In", 0.5373, 0.0336, 0.7897], ["O", 0.4888, 0.2305, 0.6992], ["O", 0.1277, 0.1656, 0.9766], ["Si", 0.8336, 0.1604, 0.6663], ["In", 0.4936, 0.6446, 0.9196], ["In", 0.8, 0.6271, 0.631], ["O", 0.69, 0.1532, 0.6768], ["N", 0.6396, 0.6199, 0.5259], ["In", 0.2875, 0.5493, 0.4717], ["In", 0.2735, 0.8521, 0.8999], ["In", 0.0604, 0.6992, 0.5708], ["O", 0.8981, 0.0743, 0.6961], ["N", 0.0895, 0.4491, 0.8229], ["N", 0.48, 0.6923, 0.7936], ["O", 0.025, 0.1931, 0.5102], ["O", 0.714, 0.9067, 0.5661], ["N", 0.266, 0.2398, 0.8941], ["O", 0.9966, 0.2172, 0.8786], ["In", 0.2369, 0.3613, 0.8478], ["O", 0.2071, 0.0051, 0.8681], ["N", 0.8845, 0.8243, 0.4848], ["In", 0.9005, 0.1852, 0.568], ["O", 0.4199, 0.8671, 0.9855], ["O", 0.1554, 0.6978, 0.6577], ["O", 0.3545, 0.0822, 0.7272], ["In", 0.3439, 0.8457, 0.5044], ["O", 0.2689, 0.9904, 0.9423], ["In", 0.1613, 0.9309, 0.8159], ["In", 0.1342, 0.6289, 0.7927], ["In", 0.8549, 0.9146, 0.6078], ["Si", 0.5701, 0.4374, 0.6192], ["Si", 0.2324, 0.602, 0.6308], ["In", 0.0716, 0.7776, 0.4804], ["In", 0.7457, 0.7453, 0.9373], ["In", 0.95, 0.4858, 0.9539], ["O", 0.1629, 0.5715, 0.5914], ["O", 0.0366, 0.4895, 0.8991], ["O", 0.336, 0.4548, 0.5196], ["N", 0.7908, 0.8026, 0.7642], ["O", 0.7353, 0.2712, 0.4636], ["O", 0.3103, 0.4985, 0.881], ["In", 0.4889, 0.6486, 0.576], ["O", 0.9017, 0.781, 0.9669], ["In", 0.8019, 0.935, 0.7173]]}, "definitions": "The barrier for holes is the channel's valence edge less the insulator's, and that for electrons is the insulator's conduction edge less the channel's. By our own rule, the glass's valence edge passes over one filled level for every 20 anions, which in oxides usually puts it 0.2 to 0.7 eV under the highest, and with nitrogen can put it further. Its conduction edge passes over up to as many empty levels that are spread over fewer than ten atoms.", "notes_on_the_results": {"why_null": "Most of this design's stacks have no gap, so charge can cross their interfaces and pin the line-up. The mean barriers are left null, as are those of each stack with no gap."}, "run_times": ["r²SCAN and HSE06 on the channel's crystal in our DFT code (8 atoms): 44 s on 16 vCPUs (Intel Xeon).", "melt, quench and vibrations of the glass with PET-MAD, 6 runs (122 atoms): 1,439 to 3,955 s each on 4 vCPUs (AMD EPYC, Intel Xeon).", "r²SCAN relaxation of the glass in our DFT code, 6 runs (122 atoms): 338 to 1,231 s each on 16 vCPUs (Intel Xeon).", "levels of the glass in our DFT code, once with HSE06 and twice with dielectric-dependent PBE0, 5 runs (122 atoms): 363 to 895 s each on 16 vCPUs (AMD EPYC, Intel Xeon).", "melt and quench of the insulator on the channel with PET-MAD, 10 runs (248 atoms): 619 to 1,505 s each on 16 vCPUs (AMD EPYC, Intel Xeon).", "r²SCAN relaxation of the stack in our DFT code, 10 runs (248 atoms): 288 to 809 s each on 16 vCPUs (AMD EPYC, Intel Xeon)."]}